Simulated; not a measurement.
{"formula": "La3Fe2Si2N3", "space_group": "I4/mmm", "property": "magnetic ground state among collinear orders", "method": {"name": "r²SCAN", "program": "dft", "known_error": "On metals of V to Ni other than oxides and halides in our tests, it told rightly whether a magnet has a net moment or is an antiferromagnet in 82 of 96, made strong magnets' net moments 14% too large on average, and gave moments to 13 of 22 that have no magnetic order. Its competing phases and elements may have used one too. Put on one zero, their energies agreed within 0.13 meV per atom in nine of ten, but about one magnetic run in fifty ended in another state."}, "notes": ["The moments are spins alone, and a site's is that within a sphere whose radius is about 0.4 of its atom's shortest bond.", "The polarisation is averaged over about 0.1 eV.", "Moments that are too large can reverse the polarisation's sign, as they do in iron.", "In our tests r²SCAN made most magnetic metals' net moments too large, a few by over half. A weak moment can be several times too large, and even a large one may not be real."], "caution": "Some of these results are doubtful; see the notes after them.", "structure": {"cell": {"a": 3.786, "c": 22.622}, "sites": [["La", "2a", 0, 0, 0], ["La", "4e", 0, 0, 0.383], ["Fe", "4d", 0, 0.5, 0.25], ["Si", "4e", 0, 0, 0.1885], ["N", "2b", 0, 0, 0.5], ["N", "4e", 0, 0, 0.1104]], "relaxed_in": "r²SCAN", "starting_structure": "a calculated one from the Open Quantum Materials Database"}, "values": {"magnetic_order": "ferromagnetic", "kind_of_order_is_decided_in_this_method": false, "net_moment_μB_per_formula_unit": 3.87, "magnetisation_T": 0.28, "site_moments_μB": {"Fe": 2.18, "Si": -0.04}, "spin_polarisation_at_fermi_level_percent": 65, "list_of_orders": [{"order": "parallel spins", "energy_meV_per_magnetic_atom": 0}, {"order": "spins opposed in none of the Fe–Fe pairs at 2.68 Å and all at 11.31 Å", "energy_meV_per_magnetic_atom": 2.6}, {"order": "spins opposed in 1/4 of the Fe–Fe pairs at 2.68 Å and none at 11.31 Å", "energy_meV_per_magnetic_atom": 83}, {"order": "spins opposed in 1/4 of the Fe–Fe pairs at 2.68 Å and all at 11.31 Å", "energy_meV_per_magnetic_atom": 83}, {"order": "spins opposed in all of the Fe–Fe pairs at 2.68 Å and all at 11.31 Å", "energy_meV_per_magnetic_atom": 207}]}, "ground_state": {"method": "r²SCAN", "program": "dft", "energy_above_hull_meV_per_atom": 0}, "notes_on_the_results": {"notes": ["By their coarse meshes of k-points, the list's energies can be several meV off.", "The magnetic order is undecided, since the lowest states are too close to rank with confidence. One of them has opposed spins and no net moment, and the values are for another.", "This is the lowest state found from 15 collinear starts. The list's distances and energies, per Fe, are from rougher runs with fewer k-points, on the structure relaxed from parallel spins. With the full k-points, and relaxed only where that promised a gain, the best other state lies 2.8 meV per Fe higher. The list leaves out further states, from +105 up."]}}